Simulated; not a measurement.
{"formula": "BaLaInO4", "space_group": "Pca2_1", "property": "orbital make-up of the electronic states", "method": {"name": "r²SCAN, with Löwdin's projections of the states", "program": "our DFT code", "known_error": "In our tests on 61 crystals, our DFT code and VASP agreed within 0.05 eV on a centre and 1 point on a share nine times in ten, but another choice of orbitals often changes a share by 10 to 60% of itself, and typically moves a centre by 0.1 eV, or by 0.3 for an early metal's d and 0.7 for a metal's p."}, "notes": ["Our DFT code projects the states on free atoms' orbitals, made orthogonal by Löwdin's method, and our own script averages over energy, so counts and shares are approximate.", "A shell's centre is the mean energy of the middle 80% of its filled states, over all its element's atoms, and its marks are the means around their 10% and 90% points. Its count includes its share of the bonds, so a formally empty shell has one too.", "What a shell has below the lowest energy that is counted, as in the 2s bands of N, O and F, is left out, so its count can be short.", "Energies are from the valence-band top, and states are counted down to −12 eV, or −17 for Ba 5p and In 5s. A shell may have gaps between its marks, so its centre is a mean and needn't be a level. Weight in a distant band can pull a mark far out, and the centre too.", "The shares of the highest filled and the lowest empty state are means over any states that are degenerate with them. Those within 0.3 eV can differ, since a flatter band nearby can outweigh that state.", "The empty d shell of Ba is projected on for the shares, and not for the counts.", "The d shells of Ba and La are wide enough to take in part of the neighbours' states, so their weight in the filled states can be too high.", "The f shell of La is empty in the free atom, so its count is mixed in from other states, and its weight in the filled states depends much on the projection.", "r²SCAN puts the empty f levels of La too low, so their share of the lowest empty states can be too high.", "These states are calculated without spin–orbit coupling, which would split Ba 5p and In 5p.", "The remaining notes are on the crystal's structure and ground state.", "The gap in r²SCAN is typically 20 to 30% too narrow, by our tests."], "caution": "Some of these results are doubtful; see the notes after them.", "values": {"filled_shells": {"Ba 5p": {"electrons_per_atom": 5.8, "centre_eV": -10.44, "lower_mark_eV": -10.7, "upper_mark_eV": -9.2}, "La 5d": {"electrons_per_atom": 1.2, "centre_eV": -1.92, "lower_mark_eV": -4.1, "upper_mark_eV": -1.0}, "La 4f": {"electrons_per_atom": 0.2, "centre_eV": -1.23, "lower_mark_eV": -2.9, "upper_mark_eV": -0.4}, "In 5s": {"electrons_per_atom": 0.5, "centre_eV": -4.78, "lower_mark_eV": -6.3, "upper_mark_eV": -2.8}, "In 5p": {"electrons_per_atom": 0.7, "centre_eV": -2.74, "lower_mark_eV": -5.3, "upper_mark_eV": -1.4}, "O 2p": {"electrons_per_atom": 5.0, "centre_eV": -1.43, "lower_mark_eV": -3.4, "upper_mark_eV": -0.4}}, "shares_within_0.3_eV_of_the_valence_band_top_percent": {"O 2p": 90, "Ba 5d": 2, "La 4f": 1, "La 5d": 1, "the rest": 6}, "shares_within_0.3_eV_of_the_conduction_band_bottom_percent": {"In 5s": 23, "O 2p": 13, "La 5d": 6, "La 4f": 3, "Ba 5d": 3, "In 5p": 2, "the rest": 50}, "shares_of_the_highest_filled_state_percent": {"O 2p": 92, "La 5d": 1, "the rest": 7}, "shares_of_the_lowest_empty_state_percent": {"In 5s": 21, "O 2p": 12, "La 5d": 4, "La 4f": 2, "Ba 5d": 2, "In 5p": 1, "the rest": 58}}, "structure": {"cell": {"a": 13.064, "b": 5.972, "c": 5.887}, "sites": [["Ba", "4a", 0.1461, 0.2316, 0], ["La", "4a", 0.1442, 0.6944, 0.4846], ["In", "4a", -0.0015, 0.2435, 0.4948], ["O", "4a", 0.0128, 0.4742, 0.7697], ["O", "4a", 0.0305, 0.9531, 0.6971], ["O", "4a", 0.164, 0.3048, 0.4589], ["O", "4a", 0.1759, 0.7519, 0.0818]], "relaxed_in": "r²SCAN", "starting_structure": "a calculated one from the Materials Project"}, "ground_state": {"method": "r²SCAN", "program": "our DFT code", "energy_above_hull_meV_per_atom": 35, "magnetic_order": "none"}, "notes_on_the_results": {"notes": ["The highest energy at which Ba 5p holds most of the states is −10.14 eV, and the next band begins 4.25 eV above that.", "The rest of the states lies in shells that aren't named, such as most elements' outer s, or in no orbital, as between the atoms. At the conduction-band bottom it is so large that the named shells are a poor description. Most metals' empty p shells aren't projected on, so their neighbours' counts and shares take in part of that weight.", "The remaining notes are on the crystal's structure and ground state.", "The crystal lies 35 meV per atom above another structure of this formula, one built by analogy with a form of BaNdInO₄, in space group P2_1/c."]}, "run_times": {"this_property": ["Our DFT code, r²SCAN single point with density of states, 2 runs (28 atoms, 75 k-points, 500-point k-mesh for the density of states): 1.7 to 2.0 min each on 16 vCPUs (AMD EPYC).", "Of these, the runs added for the analysis of the shells (methods run: r²SCAN) used 27 vCPU-minutes.", "Of these, the runs added for the analysis of the band edges (methods run: r²SCAN) used 32 vCPU-minutes.", "A calculation may also rest on runs that weren't added for it."]}}